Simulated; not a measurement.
{"formula": "SrHfN2", "space_group": "P4/nmm", "property": "effective masses", "method": {"name": "r²SCAN without spin–orbit coupling or phonons, as the bare bands' conductivity masses, averaged over each edge's carriers at 300 K", "program": "The DFT code and BoltzTraP2 26.3.1", "known_error": "In our tests against HSE06 with spin–orbit coupling, r²SCAN's mean masses were 8% off for the electrons of 12 semiconductors and 13% off for the holes of nine, which were mostly too light."}, "notes": ["A carrier's mass is the harmonic mean over directions.", "The distance to the next band is the least at one k-point, among the states within 0.1 eV of the edge.", "Values are capped at 50 mₑ. A heavier mass is only rough, and the interpolation's noise can make it far too light.", "The remaining notes are on the crystal's structure and ground state.", "The gap in r²SCAN is typically 20 to 30% too narrow, by our tests."], "caution": "The crystal's structure or ground state is in some doubt; see the notes after the results.", "values": {"electron_mass_mₑ": 0.35, "electron_masses_by_direction_mₑ": {"in the ab plane": 0.24, "along c": "over 50"}, "electron_density_of_states_mass_mₑ": 1.0, "effective_density_of_conduction_states_at_300_K_per_cm3": 2.7e+19, "conduction_bottom_at": "Γ", "distance_to_the_next_conduction_band_eV": 0.7, "hole_mass_mₑ": 0.7, "hole_masses_by_direction_mₑ": {"in the ab plane": 0.48, "along c": 10}, "hole_density_of_states_mass_mₑ": 2.1, "effective_density_of_valence_states_at_300_K_per_cm3": 7.8e+19, "valence_top_at": "Γ", "distance_to_the_next_valence_band_eV": 0.0}, "structure": {"origin_choice": 2, "cell": {"a": 4.027, "c": 8.218}, "sites": [["Sr", "2c", 0.25, 0.25, 0.3574], ["Hf", "2c", 0.25, 0.25, 0.9072], ["N", "2a", 0.75, 0.25, 0], ["N", "2c", 0.25, 0.25, 0.6651]], "relaxed_in": "r²SCAN", "starting_structure": "a calculated one from the Open Quantum Materials Database"}, "ground_state": {"method": "r²SCAN", "program": "dft", "energy_above_hull_meV_per_atom": 0, "magnetic_order": "none"}, "notes_on_the_results": {"notes": ["Electrons, whose edge lies at Γ: 0.24 mₑ in the ab plane and 580 along c, with a harmonic mean of 0.35. Their density-of-states mass, with all bands and valleys, is 1.05 mₑ. At the edge's own wavevector, the next band lies 0.73 eV higher. Among the states within 0.1 eV of the edge, that vertical distance falls to about 0.70 eV.", "Two bands meet at the valence top.", "The remaining notes are on the crystal's structure and ground state.", "Only estimates put some other structures of this formula higher, so one may still be lower. They rest partly on stored DFT results in the DFT code's r²SCAN+rVV10, shifted by a fit to the scale of the DFT code's r²SCAN, and partly on a structure that a learned potential relaxed, and DFT didn't."]}, "run_times": {"this_property": ["r²SCAN single point with band energies, 4 runs (8 atoms, 64 k-points): from 8 s (bands at 50 k-points) to 19 s (bands at 160 k-points) on 4 vCPUs (AMD EPYC), summing to 45 s.", "r²SCAN single point with band energies, 3 runs (8 atoms, 64 k-points): from 7 s (bands at 244 k-points) to 10 s (bands at 320 k-points) on 16 vCPUs (AMD EPYC), summing to 24 s.", "BoltzTraP2, band interpolation and Boltzmann transport (8 atoms, 5 bands, 547 irreducible k-points): 17 s on 4 vCPUs (Intel Xeon).", "Together these used 11 vCPU-minutes."]}}